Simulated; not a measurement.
{"formula": "KAs4O6Cl", "space_group": "P6/mmm", "property": "effective masses", "method": {"name": "r²SCAN+rVV10 without spin–orbit coupling or phonons, as the bare bands' conductivity masses, averaged over each edge's carriers at 300 K", "program": "The DFT code and BoltzTraP2 26.3.1", "known_error": "In our tests against HSE06 with spin–orbit coupling, r²SCAN's mean masses were 8% off for the electrons of 12 semiconductors and 13% off for the holes of nine, which were mostly too light."}, "notes": ["A carrier's mass is the harmonic mean over directions.", "The distance to the next band is the least at one k-point, among the states within 0.1 eV of the edge.", "The remaining notes are on the crystal's structure and ground state.", "The gap in r²SCAN+rVV10 is typically 20 to 30% too narrow, by our tests."], "structure": {"cell": {"a": 5.237, "c": 8.738}, "sites": [["K", "1a", 0, 0, 0], ["As", "4h", "1/3", "2/3", 0.2933], ["O", "6i", 0.5, 0, 0.1814], ["Cl", "1b", 0, 0, 0.5]], "relaxed_in": "r²SCAN+rVV10", "starting_structure": "a measured one from the Crystallography Open Database"}, "values": {"electron_mass_mₑ": 1.2, "electron_masses_by_direction_mₑ": {"in the ab plane": 1.0, "along c": 1.9}, "electron_density_of_states_mass_mₑ": 1.9, "effective_density_of_conduction_states_at_300_K_per_cm3": 6.7e+19, "conduction_bottom_at": "K", "distance_to_the_next_conduction_band_eV": 1.14, "hole_mass_mₑ": 1.6, "hole_masses_by_direction_mₑ": {"in the ab plane": 2.4, "along c": 0.91}, "hole_density_of_states_mass_mₑ": 5.7, "effective_density_of_valence_states_at_300_K_per_cm3": 3.4e+20, "valence_top_at": "Γ", "distance_to_the_next_valence_band_eV": 0.18}, "ground_state": {"method": "r²SCAN+rVV10", "program": "dft", "energy_above_hull_meV_per_atom": 0, "magnetic_order": "none"}, "run_times": {"this_property": ["r²SCAN+rVV10 single point with band energies, 2 runs (12 atoms, 75 k-points): 7 s (bands at 1 k-point) and 9 s (bands at 30 k-points) on 4 vCPUs (AMD EPYC).", "r²SCAN+rVV10 single point with band energies, 4 runs (12 atoms, 75 k-points): from 8 s (bands at 238 k-points) to 13 s (bands at 320 k-points) on 16 vCPUs (AMD EPYC), summing to 42 s.", "BoltzTraP2, band interpolation and Boltzmann transport (12 atoms, 6 bands, 418 irreducible k-points): 5 s on 4 vCPUs (AMD EPYC).", "Together these used 13 vCPU-minutes."]}}